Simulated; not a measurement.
{"step": "Si–H + HF → Si–F + H₂", "site": "a dangling bond on Si, backed by two Si and one O", "place": "0.6 Å into the Si from interface 1, the upper (001) face of Si under Al₂O₃", "stack": "Al₂O₃ on Si(001)", "series": ["a molecule that takes the H off one passivated site (at H114, a dangling bond on Si, backed by two Si and one O) in a stack of Al₂O₃ on Si(001), by the molecule", "the step X–H + HF → X–F + H₂ (X is the site's own atom), at the dangling bonds in a stack of Al₂O₃ on Si(001)"], "model": "The clean cell has 255 atoms and is 10.9 × 10.9 Å in the plane. It repeats 17 Å of Si and 15 Å of amorphous Al₂O₃, with no vacuum. The cell is a periodic stack of 17 Å of Si(001), at its own r²SCAN lattice in the plane, and 15 Å of amorphous Al₂O₃, of about 3.2 g/cm³. The channel's two faces have 24 Si–O and 4 Si–H bonds, and 2 Si–Si between their own atoms. The film has just enough oxygen to close every shell. The learned potentials NEP89 and PET-MAD melted the film and cooled it over about 110 ps, with restraints that kept the faces' chosen bonds, the layers and a small dipole, and kept it from crystallising. It was chosen from several such quenches for a clean gap and a weak field in the channel, in r²SCAN. r²SCAN made and undid 12 defects in it, to let it settle, and relaxed its atoms and its period. A real interface has many local structures, and this is only one model. The disorder of so small a cell leaves a built-in field of about 0.7 V/nm in the film, in HSE06, which shifts its levels with depth.", "method": "Plane-wave PAW DFT in our DFT code, with waves that fade out about a cutoff of 510 eV and end at 561, the one k-point (¼, ¼, ¼) and 0.01 eV of Gaussian smearing. A model of springs sketched routes for this step, with its possible partners and the sides from which they meet. A learned potential followed those, and proposed 3 routes. The meta-GGA r²SCAN took a single point at each one's top, and relaxed the ends of each, with all atoms free in a fixed lattice. It ran a climbing-image nudged elastic band of five inner images on 2 of them, and the one with about the lowest top is given, with a preference for the named bonds and for low ends. The screened hybrid HSE06 then relaxed that route's ends and band again. The values in the double range-separated hybrid HISS are single points on HSE06's structures. The values in r²SCAN+rVV10 and the GGA RPBE are single points on r²SCAN's structures. The periodic images of each stage's fitted dipole are removed by this study's own model of layered dielectrics. Every functional's start, top and end were solved with a search for lower electronic states. This is one step at one site of one model, and another mechanism can be lower. The energies have no vibrations, tunnelling or temperature.", "known_errors": "Against 10 measured activation energies of H₂'s reaction with dangling bonds and of the H's loss, with zero-point terms, HSE06 was 0.35 eV off on average (16% of their size). That missed our marks, but beat predicting no change between like cases. The others' mean misses were: HISS 0.36 eV (17%), r²SCAN 0.39 eV (18%). At the Si and Ge of a channel, its barriers counted from H₂ in the gas were on average 0.33 eV too low (21%), and its energies to free an H atom 0.48 eV too high (18%). Some of the measured barriers count from H₂ dissolved in the oxide, which could move that first error by 0.1 eV (6%) either way. Those are all in Si, SiGe, SiC or SiO₂, and no other material's, passivant's or step's energy was checked. In 162 cases drawn at random, a wider search from another seed found a top over 0.1 eV lower in r²SCAN for 11, by up to 1.05 eV (65% of its barrier). In 124 cases, VASP's r²SCAN barrier on the same structures differed by 0.01 eV on average (0.9%). A site alone was relaxed once from the clean stack's structure, with no search for lower forms. ", "conventions": "The reaction energy is the end's less the start's. Each is this route's own local minimum, with the reactants or the products side by side, and their lowest form can lie well under it. Atoms keep their numbers in the clean stack, but for added ones and the site's own H, which follow those, and z runs across the layers. Each near atom is given in one periodic image, so a bond may cross the cell's edge. An IAO charge is an atom's charge in our DFT code's intrinsic atomic orbitals.", "bonds_in_HSE06": {"broken": ["Si103–H256", "F257–H258"], "formed": ["Si103–F257", "Al132–O186", "H256–H258"]}, "barrier_eV": {"HSE06": 1.7, "HISS": 1.85, "r²SCAN": 1.64, "r²SCAN+rVV10": 1.64, "RPBE": 1.41}, "reverse_barrier_eV": {"HSE06": 1.44, "HISS": 1.57, "r²SCAN": 1.45, "r²SCAN+rVV10": 1.44, "RPBE": 1.24}, "reaction_energy_eV": {"HSE06": 0.26, "HISS": 0.28, "r²SCAN": 0.19, "r²SCAN+rVV10": 0.21, "RPBE": 0.17}, "eV over the neutral passivated site alone and HF in the gas": {"start": {"HSE06": -0.36, "HISS": -0.45, "r²SCAN": -0.58, "r²SCAN+rVV10": -0.75, "RPBE": 0.08}, "top": {"HSE06": 1.34, "HISS": 1.4, "r²SCAN": 1.06, "r²SCAN+rVV10": 0.89, "RPBE": 1.49}, "end": {"HSE06": -0.1, "HISS": -0.17, "r²SCAN": -0.39, "r²SCAN+rVV10": -0.55, "RPBE": 0.25}}, "eV over the neutral passivated site alone and H₂ in the gas": {"start": {"HSE06": 0.55, "HISS": 0.5, "r²SCAN": 0.56, "r²SCAN+rVV10": 0.44, "RPBE": 0.92}, "top": {"HSE06": 2.26, "HISS": 2.35, "r²SCAN": 2.2, "r²SCAN+rVV10": 2.09, "RPBE": 2.32}, "end": {"HSE06": 0.81, "HISS": 0.78, "r²SCAN": 0.75, "r²SCAN+rVV10": 0.65, "RPBE": 1.08}}, "reaction_energy_between_the_separated_parts_eV": {"HSE06": -0.92, "HISS": -0.95, "r²SCAN": -1.14, "r²SCAN+rVV10": -1.2, "RPBE": -0.84}, "agreement_of_the_functionals": {"spread_of_the_barrier": "0.44 eV, or 26% of HSE06's barrier", "all_give_the_reaction_energy_one_sign": true}, "paths": {"HSE06": {"distance_along_it_angstrom": [0.0, 0.95, 2.07, 3.23, 4.43, 5.72, 5.89], "uncorrected_energy_eV": [0.0, 0.16, 0.54, 1.7, 0.65, 0.26, 0.25], "lengths_angstrom": {"Si103–H256": [1.47, 1.46, 1.47, 1.67, 2.22, 2.69, 2.65], "Si103–F257": [3.15, 2.93, 2.74, 2.08, 1.65, 1.6, 1.6], "Al132–O186": [2.37, 2.09, 2.06, 2.07, 2.07, 2.08, 2.07], "H256–H258": [2.0, 1.84, 1.58, 0.89, 0.75, 0.74, 0.74], "F257–H258": [0.99, 0.97, 0.94, 1.32, 1.91, 2.25, 2.28]}}, "r²SCAN": {"distance_along_it_angstrom": [0.0, 0.75, 1.75, 2.49, 3.4, 4.58, 5.7], "uncorrected_energy_eV": [0.0, 0.1, 0.44, 0.7, 1.63, 0.53, 0.18], "lengths_angstrom": {"Si103–H256": [1.47, 1.46, 1.46, 1.49, 1.67, 2.26, 2.62], "Si103–F257": [3.16, 3.0, 2.8, 2.68, 2.09, 1.65, 1.61], "Al132–O186": [2.45, 2.16, 2.08, 2.07, 2.08, 2.08, 2.08], "H256–H258": [2.01, 1.9, 1.71, 1.42, 0.89, 0.74, 0.74], "F257–H258": [1.0, 0.99, 0.96, 0.95, 1.32, 1.93, 2.28]}}}, "hydrogen's_vibrations_in_r²SCAN": {"moving_atoms_with_all_others_held": ["H256", "H258"], "harmonic_modes_per_cm": {"start": [725, 807, 947, 1120, 2273, 2485], "top": ["638i", 548, 959, 1160, 1651, 2500], "end": [353, 455, 538, 573, 789, 4359]}, "zero_point_energy_to_add_eV": {"barrier": {"H": -0.095, "D": -0.067}, "reverse_barrier": {"H": -0.015, "D": -0.011}, "reaction_energy": {"H": -0.08, "D": -0.057}}}, "rates": {"about": "Estimates as (kT/h) exp(−barrier/kT), with any zero-point term above, and with no entropy or tunnelling. They are for atoms that already lie as at that end, so the supply of a reactant isn't in them. A barrier under 0.15 eV has none, nor has a path with no top between its ends, or an end that is held or that lies over a dip. The isotope ratio is from the harmonic partition functions of the modes above. An error of 0.1 eV is a factor of 18 at 125 °C, and of 6 at 400 °C.", "forward at 125 °C": {"log10_per_second": {"HSE06": -7.4, "HISS": -9.3, "r²SCAN": -6.6, "r²SCAN+rVV10": -6.6, "RPBE": -3.7}, "spread_in_decades": 5.6, "rate_over_that_with_D_for_every_moving_H": 2.3}, "forward at 400 °C": {"log10_per_second": {"HSE06": 1.1, "HISS": 0.0, "r²SCAN": 1.6, "r²SCAN+rVV10": 1.6, "RPBE": 3.3}, "spread_in_decades": 3.3, "rate_over_that_with_D_for_every_moving_H": 1.8}, "reverse at 125 °C": {"log10_per_second": {"HSE06": -5.1, "HISS": -6.8, "r²SCAN": -5.2, "r²SCAN+rVV10": -5.1, "RPBE": -2.6}, "spread_in_decades": 4.2, "rate_over_that_with_D_for_every_moving_H": 1.8}, "reverse at 400 °C": {"log10_per_second": {"HSE06": 2.5, "HISS": 1.5, "r²SCAN": 2.4, "r²SCAN+rVV10": 2.5, "RPBE": 4.0}, "spread_in_decades": 2.5, "rate_over_that_with_D_for_every_moving_H": 1.8}}, "electrons_in_HSE06": {"gap of Si, eV": 1.13, "start": {"iao_charges": {"H256": -0.11, "F257": -0.53, "H258": 0.44, "Si103": 0.68}}, "top": {"iao_charges": {"H256": -0.07, "F257": -0.6, "H258": 0.28, "Si103": 0.9}}, "end": {"iao_charges": {"H256": -0.02, "F257": -0.54, "H258": 0.07, "Si103": 1.1}}}, "ends_in_HSE06": {"start": [{"atom": "H256", "bonds_angstrom": {"Si103": 1.467}}, {"atom": "F257", "bonds_angstrom": {"H258": 0.986}}, {"atom": "H258", "bonds_angstrom": {"F257": 0.986}}, {"atom": "Si103", "bonds_angstrom": {"H256": 1.467, "O106": 1.655, "Si92": 2.328, "Si93": 2.341}, "bond_angles_degrees": [102.5, 104.7, 106.6, 112.2, 115.2, 115.7]}], "end": [{"atom": "H256", "bonds_angstrom": {"H258": 0.743}}, {"atom": "F257", "bonds_angstrom": {"Si103": 1.605}}, {"atom": "H258", "bonds_angstrom": {"H256": 0.743}}, {"atom": "Si103", "bonds_angstrom": {"F257": 1.605, "O106": 1.653, "Si93": 2.291, "Si92": 2.337}, "bond_angles_degrees": [94.6, 107.2, 110.5, 111.1, 113.0, 119.3]}]}, "near_atoms_in_HSE06_angstrom": {"start": {"H258": [0.61, -1.47, 0.85], "H256": [0.39, 0.32, -0.01], "F257": [0.46, -2.09, 0.09], "Si103": [1.21, 0.7, -1.17], "O233": [0.73, -0.59, 2.0], "O238": [-2.12, -0.64, 1.9], "O106": [2.38, 1.69, -0.55], "Al219": [-0.72, -0.87, 2.87], "Al170": [1.71, 0.79, 2.29], "O225": [0.89, 2.26, 1.87], "Si92": [-0.34, 1.71, -2.57], "Si93": [2.33, -1.07, -2.22], "O105": [-2.92, 1.73, -0.68], "O111": [-0.92, 3.4, 0.01], "Al137": [-0.8, 2.94, 1.66], "Si100": [-1.82, 2.85, -1.2], "O109": [-2.42, -2.91, 0.42], "O248": [-2.3, 2.17, 2.2], "Al197": [-3.41, 0.76, 1.94], "Si98": [-2.35, -2.98, -1.24], "O110": [-4.07, -0.23, 0.37], "Al153": [-3.54, -1.66, 1.45], "Si99": [-3.98, 0.53, -1.08], "Al161": [3.26, -1.6, 2.37], "Si102": [3.47, -2.58, -0.74], "O183": [2.1, -2.99, 2.5], "Si90": [-0.4, -3.8, -2.23], "Si104": [3.51, 2.87, -0.81], "O149": [-0.41, -2.28, 3.87], "O107": [2.52, -3.95, -0.29], "Si101": [1.1, -4.83, -0.71], "O112": [0.71, -4.92, 0.93], "Si88": [3.77, 0.29, -3.57], "O186": [-3.04, -2.06, 4.46], "Al132": [-4.18, -3.61, 5.84]}, "top, those over 0.1 Å from the start": {"H258": [0.0, 0.0, 0.0], "H256": [0.31, 0.81, 0.19], "F257": [-0.22, -0.97, -0.87], "Si103": [1.13, 0.57, -1.24], "O233": [0.86, -0.57, 2.01], "O238": [-2.03, -0.63, 1.84], "O106": [2.29, 1.58, -0.58], "Al219": [-0.62, -0.88, 2.81], "Al161": [3.16, -1.55, 2.35], "Si104": [3.43, 2.77, -0.77], "O186": [-2.98, -2.19, 4.59], "Al132": [-4.09, -3.52, 5.72]}, "end, those over 0.1 Å from the start": {"H258": [-1.02, 0.71, 0.7], "H256": [-0.67, 1.2, 0.27], "F257": [0.55, -0.56, -0.36], "Si103": [1.3, 0.46, -1.34], "O233": [0.88, -0.59, 2.13], "O106": [2.31, 1.5, -0.54], "Si93": [2.49, -1.16, -2.43], "O105": [-3.0, 1.8, -0.7], "O111": [-0.98, 3.5, 0.02], "Al161": [3.09, -1.53, 2.36], "Si104": [3.42, 2.74, -0.76], "Si88": [3.86, 0.28, -3.67], "O186": [-3.01, -2.19, 4.59], "Al132": [-4.11, -3.52, 5.72]}}, "other_routes_in_r²SCAN": ["Its top lies 0.72 eV under the given one's, and in it O233–H258 also breaks and F257–H258 doesn't change as named."], "run_times": ["r²SCAN relaxation in our DFT code (255 atoms): 63 s on 16 vCPUs (AMD EPYC).", "r²SCAN single point with a search for lower states in our DFT code, 2 runs (255 atoms): 123 to 154 s each on 16 vCPUs (AMD EPYC, Intel Xeon).", "sketches of the reaction's routes from a model of springs: 3 s on 2 vCPUs (AMD EPYC).", "searches for saddles and their ends with a learned potential, and not DFT (257 atoms): 27 s on one shared H100.", "r²SCAN single point in our DFT code, 3 runs (257 atoms): 54 to 98 s each on 16 vCPUs (AMD EPYC 9755, Intel Xeon 6975P-C, Intel Xeon Platinum 8488C).", "r²SCAN relaxation of a reaction's end in our DFT code, 7 runs (255 to 257 atoms): 86 to 334 s each on 16 vCPUs (AMD EPYC, Intel Xeon).", "r²SCAN elastic band in our DFT code, 2 runs (257 atoms): 1,235 to 1,816 s each on 16 vCPUs (Intel Xeon).", "r²SCAN single point with a search for lower states in our DFT code, 3 runs (257 atoms): 11 s each on one H100.", "HSE06 relaxation in our DFT code (255 atoms): 289 s on 16 vCPUs (AMD EPYC).", "HSE06 single point with a search for lower states in our DFT code (255 atoms): 433 s on 32 vCPUs (AMD EPYC).", "HSE06 relaxation of a reaction's end in our DFT code, 3 runs (255 to 257 atoms): 15 to 16 s each on one H100.", "HSE06 elastic band in our DFT code (257 atoms): 112 s on one H100.", "HSE06 single point with a search for lower states in our DFT code, 4 runs (255 to 257 atoms): 32 to 33 s each on one H100.", "HISS single point with a search for lower states in our DFT code, 4 runs (255 to 257 atoms): 48 to 51 s each on one H100.", "HISS single point with a search for lower states in our DFT code (255 atoms): 512 s on 32 vCPUs (AMD EPYC).", "RPBE single point with a search for lower states in our DFT code, 3 runs (257 atoms): 10 s each on one H100.", "RPBE single point with a search for lower states in our DFT code, 2 runs (255 atoms): 220 to 238 s each on 16 vCPUs (Intel Xeon).", "r²SCAN+rVV10 single point with a search for lower states in our DFT code, 3 runs (257 atoms): 11 s each on one H100.", "r²SCAN+rVV10 single point with a search for lower states in our DFT code, 2 runs (255 atoms): 96 to 202 s each on 16 vCPUs (AMD EPYC, Intel Xeon).", "r²SCAN displacements of hydrogen in our DFT code, 3 runs (257 atoms): 280 to 506 s each on 16 vCPUs (AMD EPYC, Intel Xeon 6975P-C)."]}